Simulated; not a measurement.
{"material": "amorphous Al₄₈La₃₄Hf₁₈ oxynitride with 48% N", "family": "amorphous high-κ oxides", "design": {"base": "Al", "second": "Hf", "second_percent": 18, "third": "La", "third_percent": 34, "fourth": null, "fourth_percent": 0, "nitrogen": 48}, "nominal_atomic_percent": {"Al": 21.03, "Hf": 7.89, "La": 14.9, "N": 26.97, "O": 29.22}, "method": "The learned potential PET-MAD-S 1.6 cooled 6 melts of about 97 atoms (starting temperature 4000 to 4400 K) at 87 to 97 K/ps, with its pressure corrected to DFT's, to 45% of their starting temperature, and then to 300 K in a few ps. r²SCAN+rVV10 then relaxed each glass's atoms and volume at 0 K. Springs kept the hot anions from pairing. So fast a quench leaves more disorder than a real glass has, and the composition may really crystallise or unmix. VASP then calculated the cells in r²SCAN+rVV10 at one k-point, without spin. A cell counts as relaxed if no force is over 0.15 eV/Å. A learned potential proposes how the ions follow a strain or a field, and directions in which it slides are pinned. That can leave one cell's modulus a fifth too high. The moduli are Voigt's averages, an upper bound. Neighbours are counted within 1.32 times the cation's usual distance to its three nearest anions, and their means are over the cations. The mean bond length averages each kind of bond's median. The formation energy is from the elements' crystals and molecules, whose runs had their own cutoff and k-meshes, with no correction. The electrons' responses are plain r²SCAN's. The spectrum is of independent electrons on a finer mesh, with the empty bands raised by HSE06's shift. Tauc's line is fitted where α is 30,000 to 200,000 per cm, and no gap is given where it ends well below the cells' lowest transitions. The index is at 633 nm, from ε∞ in a finite field, with that spectrum's dispersion.", "check_against_measurements": {"summary": "Against measurements on dense films and bulk glasses of oxides and oxynitrides, this method's mean error, and its root-mean-square error in a change, were: density 1% low and 5% (45 cases); Young's modulus 18% low and 21% (29 cases); index 1% high and 3% (34 cases); dielectric constant κ 3% low and 37% (76 cases); Tauc gap 13% low and 23% (31 cases, and 1 with no value). Over amorphous materials of all sorts, they were 1% high and 2% for 50 bond lengths, and 1% high and 13% for 53 coordination numbers. No formation energy or thermal conductivity was compared.", "properties": {"density": {"bar": "met", "least_change_taken_as_resolved": "12%"}, "Young's modulus": {"bar": "missed, with an error in a change of 21% (23% among films), against a bar of 11% and 64% for predicting no change", "least_change_taken_as_resolved": "26%"}, "refractive index": {"bar": "missed, with an error in a change of 4.1% among films, against a bar of 3.5% and 19% for predicting no change", "least_change_taken_as_resolved": "7%"}, "dielectric constant κ": {"bar": "missed, with an error in a change of 37% (45% among films), against a bar of 15% and 90% for predicting no change", "least_change_taken_as_resolved": "57%"}, "Tauc gap": {"bar": "missed, with an error in a change of 23%, against a bar of 9% and 39% for predicting no change", "least_change_taken_as_resolved": "26%"}, "mean bond length": {"bar": "missed, with an error in a change of 2.7% among films, against a bar of 2% and 22% for predicting no change", "least_change_taken_as_resolved": "4%"}, "mean coordination number": {"bar": "missed, with an error in a change of 13% (15% among films), against a bar of 10% and 69% for predicting no change", "least_change_taken_as_resolved": "17%"}}}, "known_limit": "In the comparison with measurements, five of nine films with much La or Zr had a calculated κ of 1.6 to 1.8 times the measured one, though two of LaLuO₃ had a third too little. So a rise in κ that comes from adding either may not be real.", "density_g_per_cm3": {"mean": 5.74, "standard_error": 0.039, "cells": 6}, "youngs_modulus_gpa": {"mean": 117.719, "standard_error": 5.108, "cells": 6}, "refractive_index": {"mean": 2.18, "standard_error": 0.011, "cells": 4}, "static_dielectric_constant": {"mean": 18.789, "standard_error": 0.633, "cells": 4}, "tauc_gap_ev": {"mean": 3.636, "standard_error": 0.116, "cells": 4}, "mean_coordination": {"mean": 5.129, "standard_error": 0.047, "cells": 6}, "mean_bond_length_angstrom": {"mean": 2.202, "standard_error": 0.005, "cells": 6}, "formation_energy_ev_per_atom": {"mean": -2.5, "standard_error": 0.01, "cells": 6}, "reuss_lower_bound_on_youngs_modulus_gpa": 107.844, "neighbours": {"Al": {"N": {"number": 2.287, "median_distance_angstrom": 1.866}, "O": {"number": 1.73, "median_distance_angstrom": 1.792}}, "Hf": {"N": {"number": 3.304, "median_distance_angstrom": 2.115}, "O": {"number": 2.065, "median_distance_angstrom": 2.151}}, "La": {"N": {"number": 2.724, "median_distance_angstrom": 2.599}, "O": {"number": 3.839, "median_distance_angstrom": 2.513}}, "N": {"Al": {"number": 1.777, "median_distance_angstrom": 1.866}, "Hf": {"number": 0.968, "median_distance_angstrom": 2.115}, "La": {"number": 1.51, "median_distance_angstrom": 2.599}}, "O": {"Al": {"number": 1.241, "median_distance_angstrom": 1.792}, "Hf": {"number": 0.559, "median_distance_angstrom": 2.151}, "La": {"number": 1.965, "median_distance_angstrom": 2.513}}}, "spectrum": {"note": "Near and below the gap it includes the defect states that so fast a quench leaves.", "photon_energy_ev": [2.6, 3.1, 3.6, 4.1, 4.6, 5.1, 5.6, 6.1, 6.6], "epsilon_2": [0.0, 0.004, 0.076, 0.317, 1.049, 2.108, 3.222, 3.989, 4.477]}, "notes_on_the_results": {"remarks": ["HSE06's highest filled and lowest empty levels at Γ, which may be a defect's, lie 3.74, 3.44, 3.11, 3.26 eV apart in the cells. It puts the six levels on each side of the gap 0.86 eV further apart, on average, than r²SCAN does.", "Tauc's line is fitted to the cells' mean r²SCAN spectrum of independent electrons, raised by that much, where α is 30,000 to 200,000 cm⁻¹. α first reaches 10,000 cm⁻¹ at 3.75 eV and 100,000 cm⁻¹ at 4.65 eV.", "The cells' own indices are 2.161, 2.174, 2.175, 2.211, and those cells' mean density is 5.757 g/cm³."]}, "run_times": ["melt and quench on the learned potential PET-MAD-S 1.6 (with VASP's single points, to correct its pressure), 6 runs (96 to 98 atoms): 6,146 to 6,464 s each on 4 vCPUs (AMD EPYC).", "r²SCAN+rVV10 relaxation in VASP, 6 runs (96 to 98 atoms): 490 to 7,045 s each on 16 vCPUs (AMD EPYC, Intel Xeon).", "r²SCAN response to a field in VASP, 4 runs (96 to 98 atoms): 1,227 to 2,451 s each on 16 vCPUs (AMD EPYC, Intel Xeon).", "r²SCAN+rVV10 force constants in VASP, 4 runs (96 to 98 atoms): 745 to 885 s each on 16 vCPUs (AMD EPYC, Intel Xeon).", "r²SCAN+rVV10 elastic constants in VASP, 6 runs (96 to 98 atoms): 841 to 1,847 s each on 16 vCPUs (AMD EPYC, Intel Xeon).", "HSE06 levels in VASP, 4 runs (96 to 98 atoms): 215 to 323 s each on 16 vCPUs (AMD EPYC, Intel Xeon).", "r²SCAN optical spectrum in VASP, 4 runs (96 to 98 atoms): 524 to 1,201 s each on 16 vCPUs (AMD EPYC, Intel Xeon)."]}